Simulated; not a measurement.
{"formula": "Fe2CoSi", "space_group": "F-43m", "property": "surface energy and work function", "of": {"face": "(1 1 1)", "terminations": ["half a plane of Fe, with Si at 0.80 Å beneath it as cut", "half a plane of Fe, with Fe at 0.80 Å and Co at 1.61 Å beneath it as cut"]}, "method": {"name": "r²SCAN on a slab", "program": "dft", "known_error": "In our r²SCAN tests on four faces of Fe and Ni, work functions were 0.25 to 1.0 eV too low, and Fe's mean surface energy matched measurement; other magnets' are untested."}, "notes": ["Those differ slightly, which adds to the error of any difference between the runs, and can by itself fail a check.", "The slab was started in the crystal's magnetic order, and no other was tried at the face.", "The surface stress is rough: in our test on one face of a metal, it went from 0.8 to 1.9 N/m with the mesh and the thickness.", "The moments are sizes, for each element's outermost atoms, however deep those lie. Each is within a sphere whose radius is about 0.4 of its atom's shortest bond, so a change in that bond at the face changes the value by that alone.", "The cut leaves half of one plane on each side, and a face that ends in a whole plane can have very different values.", "The cut breaks 37.3 Fe–Si (2.41 to 2.78 Å), 29.8 Fe–Co (2.41 to 2.78 Å), 14.9 Fe–Fe (2.41 Å) and 7.5 Co–Si (2.41 Å) bonds per nm², for the two new faces together.", "The slab's two sides differ, so its energy and stress are their means, and any pair of numbers is in the order of the terminations.", "The slab is bare and stoichiometric. A learned potential (PET-OMat) chose its cut and starting positions, from which r²SCAN relaxed it, with its middle held. A reconstruction may have been missed, and no other thickness was tried.", "The remaining notes are on the crystal's structure and ground state.", "r²SCAN puts the magnetic metals Cr, Fe and Co too low in energy beside many of their compounds, so one that has been made can seem unstable, most of all where that element is among its competing phases.", "r²SCAN can give a metal moments that are too large, or that the real one lacks, and can choose the wrong order."], "structure": {"cell": {"a": 5.566}, "sites": [["Fe", "4a", 0, 0, 0], ["Fe", "4c", 0.25, 0.25, 0.25], ["Co", "4b", 0.5, 0.5, 0.5], ["Si", "4d", 0.75, 0.75, 0.75]], "relaxed_in": "r²SCAN", "starting_structure": "a calculated one from the Materials Project", "slab": {"atoms": 32, "thickness_A": 12.9, "surface_cell": {"a": 3.94, "b": 6.82, "gamma": 90.0}}}, "values": {"mean_surface_energy_J_per_m2": 2.53, "work_function_eV": [4.15, 3.88], "mean_tensile_surface_stress_averaged_over_directions_N_per_m": 1.9, "outer_atoms_move_out_from_slab_middle_A": [{"Fe": -0.15}, {"Fe": -0.03}], "moment_within_spheres_of_topmost_atoms_μB": [{"Fe": 2.72, "Co": {"least": 0.94, "greatest": 1.28}}, {"Fe": 3.1, "Co": 1.5}], "their_moment_within_spheres_in_the_crystal_μB": [{"Fe": 1.58, "Co": 1.2}, {"Fe": 1.58, "Co": 1.2}]}, "ground_state": {"method": "r²SCAN", "program": "dft", "energy_above_hull_meV_per_atom": 13, "magnetic_order": "ferromagnetic"}, "notes_on_the_results": {"notes": ["Another cut of this face gives 2.56 J/m², as the mean of its two sides."]}, "run_times": {"this_property": ["The learned potential PET-OMat, first guess at the structure, which DFT may not use (4 atoms): 9 s on 4 vCPUs (Intel Xeon).", "The learned potential PET-OMat, screening and relaxations of candidate slabs, 3 runs (at most 96 atoms): from 18 s (1 face) to 49 s (7 faces) on 16 vCPUs (AMD EPYC), summing to 89 s.", "r²SCAN relaxation in a fixed cell (24 atoms, 70 k-points, spin-polarised, cell with vacuum, 5 steps): 7 s on one H100 GPU.", "r²SCAN single point (24 atoms, 140 k-points, spin-polarised, cell with vacuum): 3.3 min on 16 vCPUs (Intel Xeon).", "r²SCAN single point, 3 runs (spin-polarised): from 2.4 min (16 atoms, 196 k-points, cell with vacuum) to 11 min (4 atoms, 4,620 k-points) on 4 vCPUs, summing to 22 min.", "r²SCAN relaxation in a fixed cell (16 atoms, 100 k-points, spin-polarised, cell with vacuum, 5 steps): 70 s on 16 vCPUs (AMD EPYC).", "r²SCAN relaxation in a fixed cell, 3 runs (spin-polarised, cell with vacuum): from 47 s (16 atoms, 100 k-points, 5 steps) to 2.5 min (32 atoms, 60 k-points, 6 steps) on 16 vCPUs (AMD EPYC), summing to 4.8 min.", "r²SCAN single point, 5 runs (spin-polarised): from 41 s (16 atoms, 196 k-points, cell with vacuum) to 3.0 min (32 atoms, 112 k-points, cell with vacuum) on 16 vCPUs (AMD EPYC), summing to 7.4 min.", "r²SCAN single point (4 atoms, 4,704 k-points, spin-polarised): 90 s on 4 vCPUs (AMD EPYC).", "Together these used 6.4 vCPU-hours and 7 s of an H100.", "These runs were for 5 cuts of its faces together."]}}